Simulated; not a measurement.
{"formula": "C14H9IN2", "space_group": "P-1", "property": "refractive index and optical absorption", "method": {"name": "r²SCAN+rVV10 by independent particles, moved to HSE06's gap, without excitons, local fields, phonons or spin–orbit coupling", "program": "dft", "known_error": "In our tests on three crystals of molecules or rare-gas atoms the refractive index was 6 to 9% too high, partly because their relaxed cells are denser than the measured ones."}, "notes": ["Local fields, which are strong in a molecule or a molecular ion, would lower the index most along its bonds, and can halve the birefringence. If p, d or f levels of I form a band edge, spin–orbit coupling mixes them, which can brighten a weak or forbidden transition, though not one that parity forbids, and can shrink the spread between polarisations.", "The onsets rest on HSE06's gap, which is too narrow in such crystals, and leave out excitons, which lower a real edge and so take back much of that error, or reverse it. In our two tests, that gap lay 0.3 and 0.4 eV above the measured edge of absorption.", "Coordinates of k are in the reciprocal axes of the conventional cell.", "The remaining notes are on the crystal's structure and ground state.", "In a crystal of molecules, the gap in r²SCAN+rVV10 was typically 35 to 45% narrower than by G₀W₀ in our tests."], "values": {"refractive_index_at_long_wavelengths": 1.95, "electronic_permittivity": 3.9, "refractive_index_at_589_nm": 2.09, "refractive_index_at_589_nm_by_polarisation": {"at 28° from a": 1.63, "at 22° from b": 2.04, "at 26° from c": 2.61}, "birefringence_at_long_wavelengths": 0.7, "birefringence_at_589_nm": 0.977, "abbe_number": 6.3, "onset_of_direct_absorption_at_1_per_μm_eV": 2.89, "onset_above_band_gap_eV": 0.07, "onset_of_direct_absorption_at_10_per_μm_eV": 2.97, "direct_absorption_at_589_nm_per_μm": 0, "efficiency_of_an_ideal_solar_cell_0.5_μm_thick_by_direct_absorption_percent": 5.2}, "structure": {"cell": {"a": 4.047, "b": 11.338, "c": 13.416, "alpha": 71.2, "beta": 90.4, "gamma": 83.82}, "sites": [["C", "2i", 0.0055, 0.3408, 0.377], ["C", "2i", 0.0196, 0.1676, 0.5789], ["C", "2i", 0.1333, 0.7098, 0.4401], ["C", "2i", 0.134, 0.6231, 0.5417], ["C", "2i", 0.1548, 0.2187, 0.3971], ["C", "2i", 0.1638, 0.1321, 0.498], ["C", "2i", 0.198, 0.2435, 0.9726], ["C", "2i", 0.2237, 0.3639, 0.9739], ["C", "2i", 0.2781, 0.0865, 0.8845], ["C", "2i", 0.3154, 0.2088, 0.887], ["C", "2i", 0.3625, 0.4498, 0.8902], ["C", "2i", 0.4057, 0.7443, 0.2841], ["C", "2i", 0.4629, 0.294, 0.8029], ["C", "2i", 0.4818, 0.415, 0.8061], ["H", "2i", 0.0028, 0.5921, 0.7016], ["H", "2i", 0.0337, 0.0996, 0.6577], ["H", "2i", 0.0858, 0.1765, 0.0361], ["H", "2i", 0.1341, 0.3902, 0.0405], ["H", "2i", 0.2505, 0.528, 0.5565], ["H", "2i", 0.2795, 0.0369, 0.5147], ["H", "2i", 0.3785, 0.5446, 0.8905], ["H", "2i", 0.4086, 0.5196, 0.2592], ["H", "2i", 0.4263, 0.8414, 0.2802], ["N", "2i", 0.243, 0.9879, 0.8808], ["N", "2i", 0.274, 0.6677, 0.3613], ["I", "2i", 0.3727, 0.1648, 0.2746]], "relaxed_in": "r²SCAN+rVV10", "starting_structure": "a measured one from the Crystallography Open Database"}, "ground_state": {"method": "r²SCAN+rVV10", "program": "dft", "energy_above_hull_meV_per_atom": 298, "magnetic_order": "none"}, "notes_on_the_results": {"notes": ["Every transition is moved up by 0.69 eV, which makes the least direct gap 2.89 eV, as in HSE06. The band gap in HSE06 is 2.82 eV, and without phonons nothing is absorbed between the two.", "The transition across r²SCAN+rVV10's least direct gap, at the zone-boundary point k = (0, 0, 0.5), is weak: its Kane energy 2|p|²/m is 0.79 eV, as a mean over polarisations. The first transition at that point whose mean Kane energy is 1 eV or more lies 1.15 eV higher. But absorption is strong just above that gap, so the transition across the least direct gap doesn't describe the edge.", "Some polarisation reaches 1 per μm at 2.89 eV, and at 3.92 eV all of them do, a spread of 1.03 eV. The first polarisation lies at 32° from c and the last at 27° from a, 83° apart. In between, the strongest absorption falls back to 0.00 per μm, at 3.46 eV.", "Up to 10 eV, the mean ε₂, smoothed by 0.1 eV, has 7 peaks, of which the lowest in energy and the most prominent are 6.2 at 3.2 eV, 3.8 at 5.4 eV, 3.2 at 6.2 eV and 4.1 at 7.9 eV.", "The mean indices, the absorption, its onsets and the efficiency are from n and k averaged over the three principal polarisations, whose permittivities are the eigenvalues of the complex tensor. The electronic permittivity is the mean of those eigenvalues in the static limit, and so needn't be the mean index squared.", "Sunlight (AM1.5G) offers 2.9 mA/cm² above the band gap of 2.82 eV, of which a film 500 nm thick on a mirror, with no reflection at its front, absorbs 2.2 by direct transitions. With only the radiative loss of a perfect absorber with that gap, a film's efficiency would be 5.2%.", "At photon energies where a polarisation has a negative ε₁ and an ε₂ under 0.05, it reflects light and hardly absorbs it, so its k counts as zero in the absorption, the onsets and the efficiency. That holds for a uniform film, and for these smeared lines, which have no far tails. Lines with tails could absorb much of that light, and so could a film of very fine grains, unless all three ε₁ are negative. Counting that k would raise the efficiency from 5.2 to 5.6%."]}, "run_times": {"this_property": ["HSE06 single point with band energies (52 atoms, 20 k-points, bands at 5 k-points): 63 s on 32 vCPUs (Intel Xeon).", "r²SCAN+rVV10 single point with independent-particle optics (52 atoms, 36 k-points, 226 bands, k·p interpolation between the k-points): 1.9 min on 16 vCPUs (Intel Xeon).", "r²SCAN+rVV10 single point with independent-particle optics (52 atoms, 36 k-points, 1 k-point for the optics, 69 empty bands): 41 s on 16 vCPUs (Intel Xeon).", "Together these used 75 vCPU-minutes."]}}